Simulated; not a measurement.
{"step": "RuF5* + SiI3* → RuF4* + SiFI3*", "face": "CsCl-type RuSi(110)", "about": "Part of a network of reactions for the thermal atomic layer deposition of RuSi on itself. The slab was cut from the crystal at rev-vdW-DF2's lattice (a = 2.931 Å), and is 6.3 Å thick, with its lowest 50% of atoms held and Ru and Si outermost. In rev-vdW-DF2 it had the lowest surface energy of 8 endings of 5 low-index faces that aren't polar, each in its smallest cell, at chemical potentials midway between those of the film's equilibria with its two neighbouring solids. In rev-vdW-DF2's tests of this slab with Cl, CO and an adatom, a finer k-mesh than the energies' moved an energy of adsorption by up to 0.03 eV (1.5%), a wider cell (where the site was the same) by 0.02 eV (1.1%), and more held layers by 0.04 eV (2.2%), where the percentages are of those energies' mean size. The film is taken to be this form of the crystal, though it may grow in another, or be amorphous.", "method": "Plane-wave PAW DFT in our DFT code. rev-vdW-DF2 made the structures and vibrations, from starts that learned potentials proposed, and r²SCAN+rVV10, optB88-vdW and RPBE are single points on those structures. optB88-vdW is close kin to rev-vdW-DF2, so their agreement shows little, and RPBE has no dispersion, so it binds large fragments too weakly. A star marks what is adsorbed. Each fragment is alone in its cell on a clean face, where a film that grows is crowded and rough. Energies are electronic, with no zero-point energy unless they say so. The slab is Ru56Si56, with its lowest 56 atoms held, in a cell of 1.70 nm² by 25 Å, with a dipole correction. Its k-mesh is 2×2 shifted for structures and 3×3 for energies, which are extrapolated from a Gaussian smearing of 0.2 eV. Each energy had a search for lower electronic states. rev-vdW-DF2's also tested for a magnet, and the other methods have spin only where it found one. Wavenumbers are with the slab held still, so by the reduced mass the stretch of a bond to one of its atoms is too low, by up to about half where that atom is much the lighter. Reactants and products are each at their lowest found, and apart, from runs that aren't among those timed here. For a metal complex that any cycle doses, a whole silane, H2, O2, O3 and N2O, that is only among the forms in which it lands from the gas. Atoms count as bonded within 1.22 times the sum of their covalent radii plus 0.1 Å, and hollows of different stacking aren't told apart.", "search": "The learned potential PET-MAD began 36 scans and 80 guesses with the bonds half made, and refined the lowest, which it also tried at 24 other places. Another learned potential climbed from 32 copies of the lowest tops. DFT tried 3 of the lowest paths, and a lower one may exist. Moves between sites and conformers are taken to be faster than the step. One calculator jumped between all these structures, which is the likely cause of any warning on its trajectory's energy.", "known_errors": ["Against 15 barriers of small molecules on Ru, Rh, Ir and NiAl, derived from measurements (three are those of functionals that match molecular beams, one of them RPBE), the mean absolute error was 0.41 eV (46% of the mean size) in rev-vdW-DF2, 0.50 (55%) in r²SCAN+rVV10, 0.35 (39%) in optB88-vdW and 0.16 (18%) in RPBE. On average rev-vdW-DF2 put the 7 from the gas 0.56 eV (77%) too low, the 5 splittings on the surface 0.29 eV (31%) too low and the 3 recombinations 0.28 eV (22%) too high. In rev-vdW-DF2, 29 differences between them of over 0.2 eV (0.87 on average) were 58% off, and 86% had the right sign. So rev-vdW-DF2 missed our pass mark (0.2 eV and 25%, with differences under 50% off and 85% right in sign). RPBE met it. Trends between faces are barely tested. No measured case had a halogen, a precursor or a large ligand, or was on Mo or a silicide.", "In all 26 whole reactions that were checked against tabulated enthalpies (of metal halides, carbonyls and RuO₄), all four methods put the way from the gaseous precursor to the film too far uphill, by a mean 1.6 to 1.9 eV a molecule (47% to 57% of the mean size). Their spread doesn't show this error, and how it's shared among the steps is unknown.", "A random 162 steps were searched again on PET-MAD alone, about three times as hard and from another seed. In rev-vdW-DF2 its top was over 0.1 eV lower (about 14% of a typical barrier) in 24, and that much higher in 11. Only 10 of the lower ones were converged saddles that lead to the products, and those were at most 0.5 eV lower.", "As a test of the program alone, VASP made r²SCAN+rVV10 single points on the same structures for 1099 steps of smaller fragments without spin. Its barriers differed from our DFT code's by a mean 0.004 eV (0.6% of their mean size), and by at most 0.03."], "outcome": "On the lowest proposed path DFT couldn't converge this step's saddle, so the barrier is only an estimate, which may be too high or too low. The top is no stationary point: DFT relaxed it with its reacting coordinates held where PET-MAD's path was highest, and with springs on any other bond within the adsorbate that was about to part. ", "reaction_energy_eV": {"rev-vdW-DF2": 0.21, "r²SCAN+rVV10": 0.65, "optB88-vdW": 0.25, "RPBE": 0.58, "range": "0.44 eV, 104% of their mean size (0.44 eV without RPBE)", "signs": "agree"}, "in_rev-vdW-DF2": {"apart": {"RuF5*": "Ru to 1 Ru; F to 1 Si (×4)", "SiI3*": "I to 1 Ru (×2); Si to 1 Ru", "RuF4*": "Ru to 1 Ru; F to 1 Si (×4)", "SiFI3*": "I to 1 Ru (×2)"}, "at_the_top": {"bonds_to_the_slab_Å": {"Ru1–Si(s)": [2.43, 2.54], "Ru1–Ru(s)": [2.9, 2.96], "F3–Si(s)": [1.81], "F4–Si(s)": [1.79], "F5–Ru(s)": [2.21], "Si8–Ru(s)": [2.46], "I9–Ru(s)": [2.71], "I10–Ru(s)": [2.78]}, "own_bonds_Å": {"Ru1–F2": 1.89, "Ru1–F3": 2.07, "Ru1–F4": 2.07, "Ru1–F5": 1.99, "F6–Si8": 1.74, "I7–Si8": 2.51, "Si8–I9": 3.01, "Si8–I10": 2.79}, "bader_charge_e": -1.94, "bader_charges_e": {"Ru1": 1.02, "F2": -0.55, "F3": -0.76, "F4": -0.77, "F5": -0.57, "F6": -0.86, "I7": -0.32, "Si8": 1.35, "I9": -0.25, "I10": -0.23}, "work_function_eV": {"clean": 5.13, "with_it": 5.72}, "d_band_centre_of_the_bonded_atoms_when_clean_eV": -1.32, "largest_move_of_a_slab_atom_Å": 0.64, "wavenumbers_cm-1": "41i 11 32 40 51 62 72 81 88 100 109 122 130 140 151 168 177 193 216 240 247 265 309 351 372 451 464 483 498 605"}}, "notes": ["SiFI3* is taken as it lands from the gas, with no full bond from its Si to the slab. A form with one may be much lower, and may be the one in which it lands on another face.", "Whatever has over nine atoms other than H is in a wider cell than the rest. Each energy is taken against its own cell's clean slab.", "Another path has a saddle in rev-vdW-DF2, at +0.90 eV from this top.", "Past the top further bonds part, to give RuF4* + SiFI2* + I*, so the path doesn't end at the equation's products, and any backward rate follows only from detailed balance."], "run_times": ["a search for a fragment's poses with the learned potential PET-MAD (118 atoms): 718 s on 16 vCPUs (AMD EPYC).", "a search for a step's saddles with the learned potential PET-MAD (122 atoms): 5,706 s on 16 vCPUs (Intel Xeon).", "rev-vdW-DF2 search for a saddle and its ends in our DFT code, with the learned potential PET-MAD choosing the steps, 2 runs (122 atoms): 556 to 6,117 s each on 16 vCPUs (AMD EPYC).", "rev-vdW-DF2 relaxation of a slab in our DFT code (112 atoms): 51 s on 16 vCPUs (AMD EPYC).", "rev-vdW-DF2 single point on a slab in our DFT code, with a search for lower electronic states, 3 runs (112 to 122 atoms): 32 to 483 s each on 16 vCPUs (AMD EPYC).", "r²SCAN+rVV10 single point on a slab in our DFT code, with a search for lower electronic states, 2 runs (112 to 122 atoms): 232 to 762 s each on 16 vCPUs (AMD EPYC, Intel Xeon).", "optB88-vdW single point on a slab in our DFT code, with a search for lower electronic states, 2 runs (112 to 122 atoms): 64 to 101 s each on 16 vCPUs (AMD EPYC).", "RPBE single point on a slab in our DFT code, with a search for lower electronic states, 2 runs (112 to 122 atoms): 51 to 94 s each on 16 vCPUs (AMD EPYC).", "searches for saddles and their ends with a learned potential, and not DFT (122 atoms): 32 s on one shared H100.", "rev-vdW-DF2 force constants of an adsorbate by finite differences in our DFT code, 2 runs (122 atoms): 1,105 to 1,676 s each on 16 vCPUs (Intel Xeon)."]}